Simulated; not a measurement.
{"series": "The Ba–Pb system: Hall coefficients", "what_changes": "the structure, and the share of Pb where the formulas differ", "about": "These values are gathered from the members' own records, and the series may have further members that aren't given here. A pair of members is compared in the methods that have both. The methods disagree on it if two put it in opposite orders, each by more than any stated margin, and it's otherwise too close to tell if one is within that margin. Signs are counted likewise. A percentage is null where the mean size is within the margin. Agreement between methods doesn't show that they're right.", "quantities": [{"quantity": "the mean weak-field Hall coefficient at 295 K, for equal mean free paths, in 1e-10 m³/C", "methods_and_checks": ["Plane-wave PAW DFT, on perfect crystals at zero pressure, some of which may really be disordered, or stable only at another pressure or temperature. The main method is r²SCAN. Every method takes the main one's 0 K lattice. The transport is semiclassical, and the scattering isn't calculated: all states are assumed to have equal paths. The mean is a third of the Hall tensor's trace, and is negative for electrons. Our Hall coefficients missed their lab check, which was fixed beforehand for equal paths. In 15 nonmagnetic compounds at room temperature, two of them silicides and none an aluminide, the main method's differed from the measured ones by a median 59%, with one sign wrong, and 5 of 14 elements' signs were wrong too. For equal times the compounds' differed by 57%, with no sign wrong. With the phonons' own scattering they differed by 39%, with no sign wrong, in the 14 that gave a value. Most of the measurements are of films or were read off figures, and three doubtful ones were left out. Other studies of three of our worst misses, which we looked for only afterwards, differ from those used by up to tenfold and lie nearer to ours, so these figures may overstate our errors up to twofold."], "members": [{"member": "Ba5Pb3 (I4/mcm)", "note": "In r²SCAN the search found a spin-polarised state 0.2 meV an atom lower, with next to no net moment on any atom. It wasn't taken, so the values are those of the state without spin. r²SCAN tends to overstate metals' magnetism, so the real crystal may have no such state. In r²SCAN and HSE06 its Fermi surface is small, so a slight shift of its bands or slight doping could change these values greatly. In r²SCAN its bands' parts of the mean Hall coefficient for equal paths nearly cancel, so unequal scattering could change even its sign. In r²SCAN its ρλ differs 2.2-fold between directions, so a polycrystal's Hall coefficient can lie far from this mean.", "r²SCAN": -14.7, "PBEsol": -22.0, "LAK": -25.8, "HSE06": 1.77, "r²SCAN with spin–orbit coupling": -26.7}, {"member": "BaPb (Cmcm)", "note": "For a field along at least one axis, the Hall coefficient's sign depends on the scattering. In r²SCAN its ρλ differs 4.6-fold between directions, so a polycrystal's Hall coefficient can lie far from this mean.", "r²SCAN": -24.1, "PBEsol": -16.9, "LAK": -23.2, "HSE06": -24.7, "r²SCAN with spin–orbit coupling": -25.9}, {"member": "Ba3Pb5 (Cmcm)", "note": "In HSE06 the program warned of a possible lower state, with a gap or unpaired spins, though true metals can get that warning too. None was searched for. In r²SCAN its bands' parts of the mean Hall coefficient for equal paths nearly cancel, so unequal scattering could change even its sign.", "r²SCAN": 1.87, "PBEsol": 0.851, "LAK": 1.51, "HSE06": 1.62, "r²SCAN with spin–orbit coupling": 8.71}, {"member": "BaPb3 (R-3m)", "note": "In HSE06 the program warned of a possible lower state, with a gap or unpaired spins, though true metals can get that warning too. None was searched for. In r²SCAN its bands' parts of the mean Hall coefficient for equal paths nearly cancel, so unequal scattering could change even its sign. In r²SCAN its ρλ differs 2.7-fold between directions, so a polycrystal's Hall coefficient can lie far from this mean.", "r²SCAN": 4.62, "PBEsol": 4.88, "LAK": 4.47, "HSE06": 4.75, "r²SCAN with spin–orbit coupling": -4.59}], "agreement": {"margin": 0.05, "all methods": {"on_each_member's_sign": {"agree": 2, "disagree": 2}, "on_each_pair's_order": {"agree": 3, "disagree": 3}}, "PBEsol against r²SCAN": {"on_each_member's_sign": {"agree": 4, "disagree": 0}, "on_each_pair's_order": {"agree": 5, "disagree": 1}, "mean_difference": -0.215, "mean_absolute_difference_as_percent_of_the_mean_size": 34.8, "mean_absolute_difference_in_changes_between_members_as_percent_of_their_mean_size": 43.6}, "LAK against r²SCAN": {"on_each_member's_sign": {"agree": 4, "disagree": 0}, "on_each_pair's_order": {"agree": 5, "disagree": 1}, "mean_difference": -2.68, "mean_absolute_difference_as_percent_of_the_mean_size": 27.6, "mean_absolute_difference_in_changes_between_members_as_percent_of_their_mean_size": 35.2}, "HSE06 against r²SCAN": {"on_each_member's_sign": {"agree": 3, "disagree": 1}, "on_each_pair's_order": {"agree": 5, "disagree": 1}, "mean_difference": 3.94, "mean_absolute_difference_as_percent_of_the_mean_size": 38.5, "mean_absolute_difference_in_changes_between_members_as_percent_of_their_mean_size": 50.2}, "r²SCAN with spin–orbit coupling against r²SCAN": {"on_each_member's_sign": {"agree": 3, "disagree": 1}, "on_each_pair's_order": {"agree": 4, "disagree": 2}, "mean_difference": -4.04, "mean_absolute_difference_as_percent_of_the_mean_size": 65.9, "mean_absolute_difference_in_changes_between_members_as_percent_of_their_mean_size": 62.2}}}, {"quantity": "the mean weak-field Hall coefficient at 295 K, for equal relaxation times, in 1e-10 m³/C", "methods_and_checks": ["Plane-wave PAW DFT, on perfect crystals at zero pressure, some of which may really be disordered, or stable only at another pressure or temperature. The main method is r²SCAN. Every method takes the main one's 0 K lattice. The transport is semiclassical, and the scattering isn't calculated: all states are assumed to have equal times. The mean is a third of the Hall tensor's trace, and is negative for electrons. Our Hall coefficients missed their lab check, which was fixed beforehand for equal paths. In 15 nonmagnetic compounds at room temperature, two of them silicides and none an aluminide, the main method's differed from the measured ones by a median 59%, with one sign wrong, and 5 of 14 elements' signs were wrong too. For equal times the compounds' differed by 57%, with no sign wrong. With the phonons' own scattering they differed by 39%, with no sign wrong, in the 14 that gave a value. Most of the measurements are of films or were read off figures, and three doubtful ones were left out. Other studies of three of our worst misses, which we looked for only afterwards, differ from those used by up to tenfold and lie nearer to ours, so these figures may overstate our errors up to twofold."], "members": [{"member": "Ba5Pb3 (I4/mcm)", "note": "In r²SCAN the search found a spin-polarised state 0.2 meV an atom lower, with next to no net moment on any atom. It wasn't taken, so the values are those of the state without spin. r²SCAN tends to overstate metals' magnetism, so the real crystal may have no such state. In r²SCAN and HSE06 its Fermi surface is small, so a slight shift of its bands or slight doping could change these values greatly. In r²SCAN its bands' parts of the mean Hall coefficient for equal paths nearly cancel, so unequal scattering could change even its sign. In r²SCAN its ρλ differs 2.2-fold between directions, so a polycrystal's Hall coefficient can lie far from this mean.", "r²SCAN": -22.1, "PBEsol": -12.3, "LAK": -16.2, "HSE06": -79.2, "r²SCAN with spin–orbit coupling": -21.9}, {"member": "BaPb (Cmcm)", "note": "For a field along at least one axis, the Hall coefficient's sign depends on the scattering. In r²SCAN its ρλ differs 4.6-fold between directions, so a polycrystal's Hall coefficient can lie far from this mean.", "r²SCAN": -18.1, "PBEsol": -14.4, "LAK": -14.9, "HSE06": -19.4, "r²SCAN with spin–orbit coupling": -21.7}, {"member": "Ba3Pb5 (Cmcm)", "note": "In HSE06 the program warned of a possible lower state, with a gap or unpaired spins, though true metals can get that warning too. None was searched for. In r²SCAN its bands' parts of the mean Hall coefficient for equal paths nearly cancel, so unequal scattering could change even its sign.", "r²SCAN": 5.61, "PBEsol": 6.97, "LAK": 5.86, "HSE06": 5.32, "r²SCAN with spin–orbit coupling": 22.3}, {"member": "BaPb3 (R-3m)", "note": "In HSE06 the program warned of a possible lower state, with a gap or unpaired spins, though true metals can get that warning too. None was searched for. In r²SCAN its bands' parts of the mean Hall coefficient for equal paths nearly cancel, so unequal scattering could change even its sign. In r²SCAN its ρλ differs 2.7-fold between directions, so a polycrystal's Hall coefficient can lie far from this mean.", "r²SCAN": 2.05, "PBEsol": 2.99, "LAK": 1.86, "HSE06": 2.34, "r²SCAN with spin–orbit coupling": -0.288}], "agreement": {"margin": 0.05, "all methods": {"on_each_member's_sign": {"agree": 3, "disagree": 1}, "on_each_pair's_order": {"agree": 5, "disagree": 1}}, "PBEsol against r²SCAN": {"on_each_member's_sign": {"agree": 4, "disagree": 0}, "on_each_pair's_order": {"agree": 5, "disagree": 1}, "mean_difference": 3.95, "mean_absolute_difference_as_percent_of_the_mean_size": 33.0, "mean_absolute_difference_in_changes_between_members_as_percent_of_their_mean_size": 28.0}, "LAK against r²SCAN": {"on_each_member's_sign": {"agree": 4, "disagree": 0}, "on_each_pair's_order": {"agree": 6, "disagree": 0}, "mean_difference": 2.29, "mean_absolute_difference_as_percent_of_the_mean_size": 19.9, "mean_absolute_difference_in_changes_between_members_as_percent_of_their_mean_size": 20.5}, "HSE06 against r²SCAN": {"on_each_member's_sign": {"agree": 4, "disagree": 0}, "on_each_pair's_order": {"agree": 6, "disagree": 0}, "mean_difference": -14.6, "mean_absolute_difference_as_percent_of_the_mean_size": 123.2, "mean_absolute_difference_in_changes_between_members_as_percent_of_their_mean_size": 167.7}, "r²SCAN with spin–orbit coupling against r²SCAN": {"on_each_member's_sign": {"agree": 3, "disagree": 1}, "on_each_pair's_order": {"agree": 6, "disagree": 0}, "mean_difference": 2.74, "mean_absolute_difference_as_percent_of_the_mean_size": 47.7, "mean_absolute_difference_in_changes_between_members_as_percent_of_their_mean_size": 61.4}}}, {"quantity": "the transverse magnetoresistance at 295 K, in 10 T and for a path of 10 nm, in %", "methods_and_checks": ["Plane-wave PAW DFT, on perfect crystals at zero pressure, some of which may really be disordered, or stable only at another pressure or temperature. The main method is r²SCAN. Every method takes the main one's 0 K lattice. The transport is semiclassical, and the scattering isn't calculated: all states are assumed to have equal paths. It's a mean over three axes at right angles, and has no lab check."], "members": [{"member": "Ba5Pb3 (I4/mcm)", "note": "In r²SCAN the search found a spin-polarised state 0.2 meV an atom lower, with next to no net moment on any atom. It wasn't taken, so the values are those of the state without spin. r²SCAN tends to overstate metals' magnetism, so the real crystal may have no such state. In r²SCAN and HSE06 its Fermi surface is small, so a slight shift of its bands or slight doping could change these values greatly.", "r²SCAN": 1.8, "PBEsol": 1.7, "LAK": 1.6, "HSE06": 2.1, "r²SCAN with spin–orbit coupling": 1.3}, {"member": "BaPb (Cmcm)", "r²SCAN": 1.4, "PBEsol": 1.3, "LAK": 1.5, "HSE06": 1.5, "r²SCAN with spin–orbit coupling": 1.4}, {"member": "Ba3Pb5 (Cmcm)", "note": "In HSE06 the program warned of a possible lower state, with a gap or unpaired spins, though true metals can get that warning too. None was searched for.", "r²SCAN": 3.1, "PBEsol": 3.3, "LAK": 3.1, "HSE06": 3.0, "r²SCAN with spin–orbit coupling": 3.0}, {"member": "BaPb3 (R-3m)", "note": "In HSE06 the program warned of a possible lower state, with a gap or unpaired spins, though true metals can get that warning too. None was searched for.", "r²SCAN": 7.2, "PBEsol": 7.5, "LAK": 7.1, "HSE06": 7.5, "r²SCAN with spin–orbit coupling": 3.5}], "agreement": {"margin": 0.01, "all methods": {"on_each_member's_sign": {"agree": 4, "disagree": 0}, "on_each_pair's_order": {"agree": 5, "disagree": 1}}, "PBEsol against r²SCAN": {"on_each_member's_sign": {"agree": 4, "disagree": 0}, "on_each_pair's_order": {"agree": 6, "disagree": 0}, "mean_difference": 0.075, "mean_absolute_difference_as_percent_of_the_mean_size": 5.2, "mean_absolute_difference_in_changes_between_members_as_percent_of_their_mean_size": 8.0}, "LAK against r²SCAN": {"on_each_member's_sign": {"agree": 4, "disagree": 0}, "on_each_pair's_order": {"agree": 6, "disagree": 0}, "mean_difference": -0.05, "mean_absolute_difference_as_percent_of_the_mean_size": 3.0, "mean_absolute_difference_in_changes_between_members_as_percent_of_their_mean_size": 5.3}, "HSE06 against r²SCAN": {"on_each_member's_sign": {"agree": 4, "disagree": 0}, "on_each_pair's_order": {"agree": 6, "disagree": 0}, "mean_difference": 0.15, "mean_absolute_difference_as_percent_of_the_mean_size": 5.9, "mean_absolute_difference_in_changes_between_members_as_percent_of_their_mean_size": 7.5}, "r²SCAN with spin–orbit coupling against r²SCAN": {"on_each_member's_sign": {"agree": 4, "disagree": 0}, "on_each_pair's_order": {"agree": 5, "disagree": 1}, "mean_difference": -1.08, "mean_absolute_difference_as_percent_of_the_mean_size": 31.9, "mean_absolute_difference_in_changes_between_members_as_percent_of_their_mean_size": 61.5}}}]}